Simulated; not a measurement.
{"formula": "Ca2CuO3", "space_group": "Immm", "property": "the elastic constants, and the bulk, shear and Young's moduli", "method": {"name": "small strains, starting from the crystal as relaxed in AM05", "program": "VASP 6.6.1", "run_in": "AM05", "as_run": ["VASP strained the relaxed crystal, in AM05."], "by_quantity": ["bulk modulus: AM05, Hill's mean"], "in_general": "The cell is strained slightly along each independent direction, its atoms are relaxed, and the elastic constants are read from the stresses, in the ground state's own method and magnetic order. The moduli are Hill's means for a dense polycrystal at 0 K. They say how a perfect crystal gives at first, and nothing of when it yields or breaks. Our DFT code, VASP or ABINIT gives the forces and stresses, and our own scripts fit the constants to them. Outside our DFT code they also relax the atoms, and they correct VASP's stress for its cutoff."}, "notes": ["VASP strained the relaxed crystal, in AM05."], "values": {"bulk_modulus_in_GPa": 119, "shear_modulus_in_GPa": 66, "Young's_modulus_in_GPa": 167}, "structure": {"cell": {"a": 3.243, "b": 3.784, "c": 12.023}, "sites": [["Ca", "4i", 0, 0, 0.3511], ["Cu", "2a", 0, 0, 0], ["O", "2d", 0.5, 0, 0.5], ["O", "4i", 0, 0, 0.1604]], "relaxed_in": "AM05", "starting_structure": "a measured one from the Crystallography Open Database"}, "notes_on_the_results": {"notes": ["Elastic constants in GPa (atoms relaxed under strains of about 2%, x along a and y in the plane of a and b): C₁₁ = 180, C₁₂ = 32.8, C₁₃ = 49.3, C₂₂ = 266, C₂₃ = 117, C₃₃ = 270, C₄₄ = 103, C₅₅ = 46.4, C₆₆ = 37.2.", "A polycrystal, by Hill's mean: bulk modulus 119 GPa, shear modulus 66.1 GPa, Young's modulus 167 GPa, Poisson's ratio 0.27."]}, "run_times": {"this_calculation": ["The learned potential PET-OMat, finite-difference Hessian to precondition DFT's relaxation, 6 runs (6 atoms): 9 to 11 s each on 4 vCPUs (AMD EPYC), summing to 59 s.", "VASP, AM05 relaxation in a fixed cell for the elastic constants, 6 runs (6 atoms, 21×21×21 k-mesh, 3 steps): 65 min to 1.7 h each on 16 vCPUs (AMD EPYC), summing to 8.1 h.", "Together these used 130 vCPU-hours."]}}